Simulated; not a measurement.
{"material": "amorphous Hf₉₅Al₅ oxynitride with 48% N", "family": "amorphous high-κ oxides", "design": {"base": "Hf", "second": "Al", "second_percent": 5, "third": null, "third_percent": 0, "fourth": null, "fourth_percent": 0, "nitrogen": 48}, "nominal_atomic_percent": {"Al": 1.93, "Hf": 36.64, "N": 29.49, "O": 31.94}, "method": "One cell of this glass, which learned potentials quenched from the melt and DFT then relaxed. One cell's values scatter about the glass's. Springs kept the hot anions from pairing. So fast a quench leaves more disorder than a real glass has, and the composition may really crystallise or unmix. VASP then calculated the cells in r²SCAN+rVV10 at one k-point, without spin. A cell counts as relaxed if no force is over 0.15 eV/Å. A learned potential proposes how the ions follow a strain or a field, and directions in which it slides are pinned. That can leave one cell's modulus a fifth too high. The moduli are Voigt's averages, an upper bound. Neighbours are counted within 1.32 times the cation's usual distance to its three nearest anions, and their means are over the cations. The mean bond length averages each kind of bond's median. The formation energy is from the elements' crystals and molecules, whose runs had their own cutoff and k-meshes, with no correction. The electrons' responses are plain r²SCAN's. The spectrum is of independent electrons on a finer mesh, with the empty bands raised by HSE06's shift. Tauc's line is fitted where α is 30,000 to 200,000 per cm, and no gap is given where it ends well below the cells' lowest transitions. The index is at 633 nm, from ε∞ in a finite field, with that spectrum's dispersion.", "check_against_measurements": {"summary": "Against measurements on dense films and bulk glasses of oxides and oxynitrides, this method's mean error, and its root-mean-square error in a change, were: density 1% low and 5% (45 cases); Young's modulus 18% low and 21% (29 cases); index 1% high and 3% (34 cases); dielectric constant κ 3% low and 37% (76 cases); Tauc gap 13% low and 23% (31 cases, and 1 with no value). Over amorphous materials of all sorts, they were 1% high and 2% for 50 bond lengths, and 1% high and 13% for 53 coordination numbers. No formation energy or thermal conductivity was compared.", "properties": {"density": {"bar": "met", "least_change_taken_as_resolved": "12%"}, "Young's modulus": {"bar": "missed, with an error in a change of 21% (23% among films), against a bar of 11% and 64% for predicting no change", "least_change_taken_as_resolved": "26%"}, "refractive index": {"bar": "missed, with an error in a change of 4.1% among films, against a bar of 3.5% and 19% for predicting no change", "least_change_taken_as_resolved": "7%"}, "dielectric constant κ": {"bar": "missed, with an error in a change of 37% (45% among films), against a bar of 15% and 90% for predicting no change", "least_change_taken_as_resolved": "57%"}, "Tauc gap": {"bar": "missed, with an error in a change of 23%, against a bar of 9% and 39% for predicting no change", "least_change_taken_as_resolved": "26%"}, "mean bond length": {"bar": "missed, with an error in a change of 2.7% among films, against a bar of 2% and 22% for predicting no change", "least_change_taken_as_resolved": "4%"}, "mean coordination number": {"bar": "missed, with an error in a change of 13% (15% among films), against a bar of 10% and 69% for predicting no change", "least_change_taken_as_resolved": "17%"}}}, "atoms_in_the_cell": {"Al": 2, "Hf": 37, "N": 30, "O": 32}, "density_g_per_cm3": 9.592, "youngs_modulus_gpa": 164.866, "mean_coordination": 5.59, "mean_bond_length_angstrom": 2.103, "formation_energy_ev_per_atom": -2.686, "static_dielectric_constant": 21.256, "refractive_index": 2.418, "tauc_gap_ev": 3.337, "bulk_modulus_gpa": 151.141, "shear_modulus_gpa": 62.535, "electronic_dielectric_constant": 5.509, "hse06_gap_between_levels_at_gamma_ev": 3.457, "failures": [], "structure_from_the_learned_potential": {"cubic_cell_side_angstrom": 10.951, "positions_angstrom": {"Al": [[3.541, 7.161, 9.423], [0.688, 4.554, 10.919]], "Hf": [[1.658, 4.592, 7.516], [2.809, 2.837, 4.677], [3.885, 6.972, 1.544], [5.246, 8.473, 4.457], [7.495, 0.924, 8.584], [4.656, 0.519, 2.985], [10.778, 1.566, 4.903], [10.582, 10.273, 1.06], [0.082, 4.724, 4.671], [10.481, 9.404, 5.061], [7.65, 4.249, 6.733], [6.432, 2.04, 0.389], [7.441, 10.63, 5.791], [10.752, 10.559, 8.108], [4.667, 2.218, 7.623], [8.429, 8.973, 10.312], [5.555, 9.584, 0.116], [2.835, 5.914, 4.281], [7.389, 7.356, 1.796], [8.228, 6.135, 4.382], [4.729, 5.673, 6.937], [1.887, 7.715, 6.923], [5.221, 9.672, 7.899], [9.005, 3.992, 2.157], [6.916, 6.455, 9.109], [5.835, 3.99, 2.799], [2.363, 9.846, 10.223], [2.482, 10.729, 5.709], [9.643, 7.006, 7.095], [9.419, 3.278, 9.314], [0.06, 7.176, 2.068], [7.872, 0.475, 2.694], [1.894, 1.925, 1.847], [3.984, 4.074, 10.296], [1.374, 2.101, 9.66], [0.151, 7.521, 9.678], [2.06, 9.415, 2.942]], "N": [[3.782, 9.983, 4.146], [3.014, 6.073, 7.973], [5.251, 3.583, 0.839], [6.078, 0.59, 7.062], [9.956, 5.813, 3.197], [2.304, 7.343, 2.747], [10.925, 9.187, 2.988], [6.713, 7.712, 10.868], [2.021, 8.232, 9.099], [8.52, 10.303, 1.177], [7.458, 5.4, 2.223], [1.58, 1.177, 3.909], [4.434, 2.472, 3.483], [1.245, 6.127, 5.637], [6.87, 10.093, 9.481], [3.035, 3.048, 8.623], [0.642, 1.033, 0.613], [1.821, 4.211, 3.531], [7.538, 2.493, 2.207], [0.437, 3.913, 9.14], [4.218, 7.041, 5.429], [9.117, 0.186, 4.474], [9.319, 5.221, 5.971], [5.854, 0.304, 1.32], [10.927, 8.639, 7.145], [0.581, 6.32, 0.295], [8.856, 7.448, 8.943], [10.462, 9.553, 10.029], [2.133, 3.374, 0.351], [0.462, 0.14, 6.198]], "O": [[3.038, 0.194, 1.729], [4.263, 10.415, 9.61], [9.257, 7.751, 1.088], [5.123, 7.715, 8.558], [7.071, 7.711, 3.806], [6.996, 4.52, 4.707], [8.407, 2.555, 7.517], [3.391, 4.405, 5.891], [8.738, 10.671, 7.395], [1.578, 8.927, 5.039], [8.152, 1.985, 10.255], [10.397, 1.486, 8.912], [6.417, 10.74, 3.974], [9.959, 3.896, 0.412], [5.346, 5.148, 9.111], [3.846, 8.418, 0.026], [1.419, 9.142, 0.931], [6.829, 6.198, 7.025], [9.056, 7.952, 5.355], [4.508, 5.572, 2.869], [3.4, 1.482, 6.213], [0.37, 6.257, 8.059], [5.729, 2.011, 9.354], [9.99, 3.08, 3.701], [3.483, 5.962, 10.796], [5.654, 3.719, 6.874], [5.298, 8.335, 2.187], [6.279, 9.032, 6.152], [1.703, 0.217, 8.833], [0.771, 3.17, 5.986], [3.378, 9.473, 7.027], [8.122, 4.765, 8.81]]}}, "structure_relaxed_by_dft": {"cubic_cell_side_angstrom": 10.953, "positions_angstrom": {"Al": [[3.525, 7.161, 9.436], [0.703, 4.553, 10.921]], "Hf": [[1.649, 4.613, 7.516], [2.813, 2.853, 4.695], [3.903, 6.949, 1.532], [5.244, 8.49, 4.452], [7.501, 0.933, 8.583], [4.666, 0.523, 3.009], [10.782, 1.576, 4.913], [10.589, 10.288, 1.054], [0.072, 4.741, 4.664], [10.466, 9.405, 5.051], [7.647, 4.249, 6.741], [6.433, 2.023, 0.39], [7.439, 10.584, 5.798], [10.758, 10.578, 8.104], [4.673, 2.21, 7.622], [8.418, 8.995, 10.304], [5.521, 9.591, 0.138], [2.844, 5.926, 4.278], [7.394, 7.358, 1.789], [8.205, 6.144, 4.383], [4.728, 5.675, 6.939], [1.882, 7.737, 6.914], [5.208, 9.661, 7.918], [9.005, 3.983, 2.144], [6.91, 6.46, 9.113], [5.83, 3.981, 2.809], [2.337, 9.841, 10.228], [2.48, 10.729, 5.722], [9.624, 7.013, 7.103], [9.433, 3.292, 9.307], [0.056, 7.174, 2.065], [7.861, 0.461, 2.692], [1.933, 1.937, 1.854], [4.015, 4.053, 10.286], [1.386, 2.106, 9.652], [0.14, 7.508, 9.674], [2.07, 9.397, 2.947]], "N": [[3.776, 9.981, 4.151], [3.013, 6.076, 7.981], [5.265, 3.573, 0.847], [6.085, 0.571, 7.075], [9.937, 5.821, 3.194], [2.326, 7.338, 2.738], [10.931, 9.183, 2.998], [6.707, 7.741, 10.866], [2.012, 8.224, 9.104], [8.539, 10.341, 1.159], [7.458, 5.402, 2.214], [1.583, 1.175, 3.912], [4.446, 2.474, 3.512], [1.248, 6.127, 5.642], [6.843, 10.107, 9.488], [3.035, 3.051, 8.603], [0.687, 1.024, 0.608], [1.831, 4.213, 3.515], [7.54, 2.491, 2.209], [0.454, 3.927, 9.144], [4.222, 7.044, 5.434], [9.116, 0.183, 4.475], [9.316, 5.228, 5.95], [5.882, 0.289, 1.355], [10.924, 8.638, 7.153], [0.601, 6.319, 0.297], [8.855, 7.456, 8.96], [10.475, 9.556, 10.029], [2.161, 3.372, 0.335], [0.458, 0.13, 6.188]], "O": [[3.071, 0.2, 1.728], [4.237, 10.412, 9.62], [9.264, 7.769, 1.087], [5.117, 7.707, 8.584], [7.067, 7.73, 3.794], [6.992, 4.516, 4.698], [8.411, 2.555, 7.511], [3.393, 4.422, 5.886], [8.736, 10.667, 7.412], [1.572, 8.936, 5.037], [8.141, 2.025, 10.239], [10.4, 1.498, 8.908], [6.41, 10.707, 3.998], [9.973, 3.878, 0.408], [5.37, 5.125, 9.097], [3.816, 8.417, 0.041], [1.4, 9.137, 0.945], [6.834, 6.205, 7.029], [9.021, 7.977, 5.373], [4.516, 5.57, 2.887], [3.41, 1.479, 6.206], [0.354, 6.253, 8.057], [5.699, 2.017, 9.371], [10.027, 3.081, 3.666], [3.525, 5.946, 10.785], [5.657, 3.707, 6.857], [5.298, 8.33, 2.17], [6.251, 9.012, 6.179], [1.705, 0.22, 8.825], [0.768, 3.18, 5.984], [3.365, 9.475, 7.039], [8.149, 4.783, 8.787]]}}, "run_times": ["melt and quench on the learned potential PET-MAD-S 1.6 (with VASP's single points, to correct its pressure), 6 runs (96 to 104 atoms): 6,501 to 12,705 s each on 4 vCPUs (AMD EPYC).", "r²SCAN+rVV10 relaxation in VASP, 6 runs (96 to 104 atoms): 348 to 1,387 s each on 16 vCPUs (AMD EPYC, Intel Xeon).", "r²SCAN response to a field in VASP, 4 runs (96 to 101 atoms): 888 to 7,275 s each on 16 vCPUs (AMD EPYC, Intel Xeon).", "r²SCAN+rVV10 force constants in VASP, 4 runs (96 to 101 atoms): 873 to 3,834 s each on 16 vCPUs (AMD EPYC).", "r²SCAN+rVV10 elastic constants in VASP, 6 runs (96 to 104 atoms): 841 to 2,433 s each on 16 vCPUs (AMD EPYC, Intel Xeon).", "HSE06 levels in VASP, 4 runs (96 to 101 atoms): 178 to 362 s each on 16 vCPUs (AMD EPYC, Intel Xeon).", "r²SCAN optical spectrum in VASP, 4 runs (96 to 101 atoms): 485 to 1,380 s each on 16 vCPUs (AMD EPYC, Intel Xeon)."]}